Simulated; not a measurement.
{"property": "formation energy and charge levels of a defect in a 2D semiconductor or insulator", "host": "monolayer ZrS₂ (1T)", "formula": "ZrS2", "defect": "a vacancy on a site of S beside a vacancy on a site of S in the same plane of atoms", "symbol": "v_S–v_S", "series": ["Atoms on a site of S, beside a vacancy on a site of S in the same plane of atoms, in monolayer ZrS₂, with what is put in changing", "Monolayers with a vacancy on the site of an anion beside a vacancy on the site of an anion in the same plane of atoms, with the host changing"], "method": "Plane-wave PAW DFT in our DFT code, on a free-standing monolayer that repeats only in its plane, with no symmetry and no vibrations. r²SCAN+rVV10 made 54 rough relaxations in a cell of 36 sites at one k-point, from different sites, remade bonds, random moves and net spins, and from the lowest neutral shapes among 120 relaxations in the learned potential PET-MAD and in another. r²SCAN+rVV10 relaxed the lowest few at each charge in the main cell of 108 sites at Γ, and HSE06, which has no dispersion here, relaxed the lowest few of those, and each charge's shape at the next. r²SCAN+rVV10 also tried HSE06's lowest. rev-vdW-DF2 relaxed only r²SCAN+rVV10's lowest, or failing that HSE06's. Each of these three functionals has its own lattice, which is held. Forces were brought under 0.025 eV/Å. The charges from −2 to +2 were tried. The screened hybrid is a single point on HSE06's structure. It is r²SCAN with a share of exact exchange that follows the sheet's calculated screening, from 9% at short range to 100% at long range. Spin–orbit coupling is only in the values that name it, which are single points with any moment along the normal. Each listed charge's lowest state in the main cell was tested by our DFT code's search for lower electronic states. A charged cell is corrected to a lone defect by our own form of the dielectric-slab correction (after Komsa and others, Phys. Rev. X 4, 031044), with r²SCAN+rVV10's static polarisabilities and the far atoms' potentials.", "lab_check_and_known_error": "This kind missed its lab check for levels, sites and ionisation energies, and passed it for the type of doping. The levels were measured by tunnelling in Mo and W dichalcogenides on substrates, while these sheets are free, and are themselves uncertain by 0.1 to 0.35 eV. With spin–orbit shifts added, HSE06's one-electron levels missed 21 measured depths by 0.30 eV on average (14% of the gap, against a mark of 10%), mostly by being shallower, and ordered 87% of clearly different pairs rightly. Its charge transition levels missed 12 by 0.29 eV (15%), the screened hybrid's by 0.27 (14%), and both ordered only 55% rightly. HSE06 had the measured type of doping in 24 of 26 cases, and the site, shape or spin in 10 of 14, some of them measured on thicker crystals, and two hosts' ionisation energies missed by 3% on average. Before doubtful measurements were set aside those were 25 of 29, 10 of 15 and, for three hosts, 6%. No formation energy was checked against a measurement. In r²SCAN+rVV10, and mostly in Mo and W dichalcogenides, a cell about twice as large moved formation energies and levels by 0.02 eV on average (under 1% of the mean energy or gap), though a shallow carrier's can move by 0.2. In that functional VASP repeated 49 formation energies to 0.02 eV on average (0.7% of their mean size), and 99 levels to under 0.01 eV (0.3% of the gap). In 59 cases from across this kind, a search with three times the starts found an HSE06 state that was over 0.1 eV lower (4% of a typical gap) at 10 of 195 charges, by up to 0.85 eV, though at none in a Mo or W dichalcogenide.", "definitions": "A defect counts as named while its guests stay near their sites and no other atom leaves its own by most of a bond. Other defects of the same atoms, such as swaps, weren't searched in full. Charge transition levels are thermodynamic, between the lowest shapes and spins found at each charge, and include the weakly screened energy of charging a sheet in vacuum. Of the band gaps, only the screened hybrid's and G₀W₀'s have that energy too, so a level just beyond another method's edge (a negative depth) can be inside a free sheet's gap. The screened hybrid's depths can be a few tenths of an eV too large, as its gap is mostly wider than G₀W₀'s and lacks spin–orbit coupling. A substrate or a dielectric would narrow the gap, and make donors and acceptors shallower. A carrier spreads over the cell if its mean weight on the outer half of the atoms is over 60% of that on all. A charge that is only such a carrier isn't counted, and a method that doesn't hold a charge has no value for its levels. A defect that is positive at mid-gap acts as a donor, and one that is negative as an acceptor, while a neutral one may still be a deep trap. There two charges are given where a level lies within 0.1 eV, and a neutral defect's spread carrier counts as given up. The screening length is 2π times the in-plane polarisability. One-electron levels are Kohn–Sham eigenvalues above that method's valence band, aligned by the far atoms with no charge correction. They're among the ten bands on either side of the last filled one, less those that spread over the cell. Without spin or spin–orbit coupling each holds two electrons. HSE06's solid reservoirs have r²SCAN+rVV10's cells, which are scaled to its own minimum unless they hold layers, chains or molecules. In a limit that is rich in one of the host's elements, the monolayer sets the other's, and no further compound is considered. A method in which the monolayer is unstable against its elements has no such limits. Heights count from the bent sheet, and nearest atoms are in Å from the defect's middle, with z along the normal. Moments are Hirshfeld's. A small v is a vacancy.", "notes": ["v_S–v_S(+2) has another spin within 0.05 eV in HSE06, so its spin is undecided.", "v_S–v_S(+2) bends or strains the whole cell, so its energy depends on the cell's size.", "v_S–v_S(+2) fits the model of its charge poorly, so its correction is less sure.", "v_S–v_S(+1) is counted, in r²SCAN+rVV10 and the runs that start from it, with a net spin of 1 μB.", "v_S–v_S(+1) has another spin within 0.05 eV in HSE06, so its spin is undecided.", "v_S–v_S(0) is counted, in r²SCAN+rVV10 and the runs that start from it, with a net spin of 0 μB.", "v_S–v_S(0) has another spin within 0.05 eV in HSE06, so its spin is undecided.", "At the charge -1, r²SCAN+rVV10 didn't hold a further electron at the defect.", "At the charge -2, r²SCAN+rVV10 didn't hold a further electron at the defect.", "The charge +3 wasn't tried, and may be stable too."], "host_values": {"lattice_constants_Å": {"HSE06": [3.678], "r²SCAN+rVV10": [3.678], "rev-vdW-DF2": [3.664]}, "bonds_in_HSE06_Å": {"Zr–S": [2.56]}, "band_gap_eV": {"HSE06": 2.05, "screened hybrid": 2.86, "r²SCAN+rVV10": 1.54, "rev-vdW-DF2": 1.14, "r²SCAN+rVV10 with spin–orbit coupling": 1.49, "G₀W₀ from r²SCAN, on HSE06's structure": 2.77}, "valence_band_from_the_vacuum_eV": {"HSE06": -7.11, "screened hybrid": -7.51, "r²SCAN+rVV10": -6.8, "rev-vdW-DF2": -6.59, "r²SCAN+rVV10 with spin–orbit coupling": -6.76}, "static_screening_length_in_r²SCAN+rVV10_Å": 122.3, "carriers_trapped_by_the_perfect_sheet": {"about": "In the same cells and methods, the sheet with no defect was searched for a pair of holes or of electrons that traps itself, from joined atoms and broken bonds, and in HSE06 for a single carrier, from a few distortions. A positive depth means that they are lower trapped than in the band, and a negative one that the state is metastable. No barrier to trapping was calculated, and none of this was checked against a measurement.", "states": [{"carriers": "two holes", "structure_in_HSE06": "Of the host's atoms, these have drawn together: S–S from 3.68 to 2.08 Å. Of the host's atoms, these have drawn apart: S–Zr from 2.56 to 3.67 Å (×2). The sheet bends by 0.3 Å across the cell.", "transition": "(+2/0)", "above_the_valence_band_eV": {"HSE06": -0.04, "screened hybrid": 0.24, "r²SCAN+rVV10": -0.44}}]}, "formation_energy_eV_per_formula_unit": {"HSE06": -5.29, "r²SCAN+rVV10": -5.19, "rev-vdW-DF2": -4.7}}, "formation_energy_when_neutral_eV": {"caution": "Some of these results are doubtful; see the notes after them.", "from α-S": {"HSE06": 6.94, "r²SCAN+rVV10": 6.77, "rev-vdW-DF2": 5.75}, "Zr-rich": {"HSE06": 1.65, "r²SCAN+rVV10": 1.58, "rev-vdW-DF2": 1.05}, "S-rich": {"HSE06": 6.94, "r²SCAN+rVV10": 6.77, "rev-vdW-DF2": 5.75}, "notes_on_the_results": {"caution": ["A carrier spreads over the cell, so this value depends on the cell's size. In r²SCAN+rVV10 it moves by +0.36 eV from Γ to the zone's boundary. At the charge 0, r²SCAN+rVV10 has another shape or spin than HSE06, and rev-vdW-DF2 starts from that."]}}, "energy_to_part_it_into_its_two_neutral_defects_eV": {"HSE06": -0.13, "r²SCAN+rVV10": -0.18, "rev-vdW-DF2": -0.18}, "charge_with_the_Fermi_level_at_mid_gap": {"HSE06": "+2", "screened hybrid": "+2", "r²SCAN+rVV10": "+2", "rev-vdW-DF2": "+2 or +1"}, "charges_stable_within_the_gap": {"HSE06": [2, 1, 0], "screened hybrid": [2, 1, 0]}, "charge_transition_levels": [{"transition": "(+2/+1)", "caution": "Some of these results are doubtful; see the notes after them.", "from_the_vacuum_eV": {"HSE06": -5.63, "screened hybrid": -5.65, "r²SCAN+rVV10": -5.78, "rev-vdW-DF2": -5.97, "r²SCAN+rVV10 with spin–orbit coupling": -5.78}, "above_the_valence_band_eV": {"HSE06": 1.48, "screened hybrid": 1.86, "r²SCAN+rVV10": 1.02, "rev-vdW-DF2": 0.62, "r²SCAN+rVV10 with spin–orbit coupling": 0.98}, "below_the_conduction_band_eV": {"HSE06": 0.57, "screened hybrid": 1.0, "r²SCAN+rVV10": 0.51, "rev-vdW-DF2": 0.52, "r²SCAN+rVV10 with spin–orbit coupling": 0.51}, "notes_on_the_results": {"caution": ["A carrier spreads over the cell, so this is a shallow, band-like level whose depth is mostly set by the cell's size, above all in the screened hybrid. In r²SCAN+rVV10 it moves by +0.06 eV from Γ to the zone's boundary. At the charge +1, r²SCAN+rVV10 has another shape or spin than HSE06, and rev-vdW-DF2 starts from that."]}}, {"transition": "(+1/0)", "caution": "Some of these results are doubtful; see the notes after them.", "from_the_vacuum_eV": {"HSE06": -5.31, "screened hybrid": -5.31, "r²SCAN+rVV10": -5.47, "rev-vdW-DF2": -5.67, "r²SCAN+rVV10 with spin–orbit coupling": -5.47}, "above_the_valence_band_eV": {"HSE06": 1.8, "screened hybrid": 2.2, "r²SCAN+rVV10": 1.33, "rev-vdW-DF2": 0.93, "r²SCAN+rVV10 with spin–orbit coupling": 1.28}, "below_the_conduction_band_eV": {"HSE06": 0.25, "screened hybrid": 0.66, "r²SCAN+rVV10": 0.21, "rev-vdW-DF2": 0.21, "r²SCAN+rVV10 with spin–orbit coupling": 0.21}, "notes_on_the_results": {"caution": ["A carrier spreads over the cell, so this is a shallow, band-like level whose depth is mostly set by the cell's size, above all in the screened hybrid. In r²SCAN+rVV10 it moves by +0.06 eV from Γ to the zone's boundary. At the charge +1, r²SCAN+rVV10 has another shape or spin than HSE06, and rev-vdW-DF2 starts from that. At the charge 0, r²SCAN+rVV10 has another shape or spin than HSE06, and rev-vdW-DF2 starts from that."]}}], "agreement_of_the_methods": "HSE06, r²SCAN+rVV10 and rev-vdW-DF2 agree on the sign of the formation energy from the elements, and span 1.19 eV, or 17% of the largest. HSE06, screened hybrid, r²SCAN+rVV10 and rev-vdW-DF2 agree on its charge at mid-gap, though a level lies close to there. From the vacuum, the 4 functionals' (+2/+1) levels span 0.34 eV, or 17% of HSE06's gap. From the vacuum, the 4 functionals' (+1/0) levels span 0.36 eV, or 18% of HSE06's gap.", "states": [{"charge": 2, "method": "HSE06", "net_spin_μB": 2, "structure": "One S lies 1.48 Å inwards and 0.39 Å sideways from a site of S, with 3 Zr at 2.42 and 2.61 (×2) Å. A site of S is empty, and around it Zr–Zr is 3.99, 4.31 and 4.60 Å, against 3.68 Å in the perfect sheet. A site of S is empty, and around it Zr–Zr is 3.99, 4.31 and 4.60 Å, against 3.68 Å in the perfect sheet. The sheet bends by 0.5 Å across the cell.", "largest_moments_μB": ["Zr 0.10", "Zr 0.10", "Zr 0.10", "Zr 0.10", "Zr 0.09", "Zr 0.09", "Zr 0.08"], "Bader_charges_e": ["S -1.23"], "electrons_spread_over_the_cell": 2, "one_electron_levels_in_the_gap_eV": {"HSE06": [], "r²SCAN+rVV10 with spin–orbit coupling": []}, "charge_correction_eV": 1.92, "nearest_atoms": ["S 0.21 0.12 -0.10", "Zr -1.73 -1.00 -1.01", "Zr 2.71 -0.60 0.15", "Zr 0.84 2.64 0.15", "Zr 0.51 -4.26 -0.48", "Zr -3.43 2.57 -0.48", "S 2.52 1.46 1.64", "S 2.29 -2.63 -1.29", "S -1.13 3.30 -1.29", "S -3.18 4.39 1.25", "S 2.21 -4.95 1.25", "S -1.28 -4.88 1.10", "S -4.86 1.33 1.10", "S -3.00 -1.73 0.87", "S 4.25 -1.83 1.55", "S 0.54 4.59 1.55", "S 4.28 0.42 -1.31", "S 2.50 3.50 -1.31", "S -1.29 -3.14 -2.01", "S -3.36 0.45 -2.01"], "next_states_found": [{"higher_by_eV": {"HSE06": 0.04}, "net_spin_μB": 0, "structure": "One S lies 1.47 Å inwards and 0.40 Å sideways from a site of S, with 3 Zr at 2.42 and 2.61 (×2) Å. A site of S is empty, and around it Zr–Zr is 4.00, 4.29 and 4.59 Å, against 3.68 Å in the perfect sheet. A site of S is empty, and around it Zr–Zr is 4.00, 4.29 and 4.59 Å, against 3.68 Å in the perfect sheet. The sheet bends by 0.5 Å across the cell."}]}, {"charge": 1, "method": "HSE06", "net_spin_μB": 3, "structure": "One S lies 1.56 Å inwards and 0.39 Å sideways from a site of S, with 3 Zr at 2.42 and 2.61 (×2) Å. A site of S is empty, and around it Zr–Zr is 4.02, 4.32 and 4.59 Å, against 3.68 Å in the perfect sheet. A site of S is empty, and around it Zr–Zr is 4.02, 4.32 and 4.59 Å, against 3.68 Å in the perfect sheet. The sheet bends by 0.5 Å across the cell.", "largest_moments_μB": ["Zr 0.15", "Zr 0.12", "Zr 0.12", "Zr 0.11", "Zr 0.11", "Zr 0.10", "Zr 0.10"], "Bader_charges_e": ["S -1.23"], "electrons_spread_over_the_cell": 3, "one_electron_levels_in_the_gap_eV": {"HSE06": [], "r²SCAN+rVV10 with spin–orbit coupling": []}, "charge_correction_eV": 0.55, "nearest_atoms": ["S 0.21 0.12 0.03", "Zr -1.72 -1.00 -0.89", "Zr 2.71 -0.60 0.20", "Zr 0.84 2.65 0.20", "Zr 0.54 -4.28 -0.41", "Zr -3.44 2.61 -0.41", "S 2.55 1.47 1.67", "S 2.29 -2.63 -1.24", "S -1.13 3.30 -1.24", "S -3.19 4.42 1.30", "S 2.24 -4.97 1.30", "S -3.02 -1.74 0.96", "S -1.27 -4.91 1.15", "S -4.88 1.35 1.15", "S 4.27 -1.83 1.59", "S 0.55 4.61 1.59", "S 4.28 0.41 -1.29", "S 2.49 3.50 -1.29", "S -1.27 -3.11 -1.92", "S -3.33 0.45 -1.92"], "next_states_found": [{"higher_by_eV": {"HSE06": 0.02}, "net_spin_μB": 1, "structure": "One S lies 1.49 Å inwards and 0.39 Å sideways from a site of S, with 3 Zr at 2.42 and 2.61 (×2) Å. A site of S is empty, and around it Zr–Zr is 4.00, 4.31 and 4.60 Å, against 3.68 Å in the perfect sheet. A site of S is empty, and around it Zr–Zr is 3.99, 4.31 and 4.60 Å, against 3.68 Å in the perfect sheet. The sheet bends by 0.5 Å across the cell."}]}, {"charge": 0, "method": "HSE06", "net_spin_μB": 2, "structure": "One S lies 1.55 Å inwards and 0.39 Å sideways from a site of S, with 3 Zr at 2.42 and 2.61 (×2) Å. A site of S is empty, and around it Zr–Zr is 4.02, 4.31 and 4.59 Å, against 3.68 Å in the perfect sheet. A site of S is empty, and around it Zr–Zr is 4.02, 4.32 and 4.59 Å, against 3.68 Å in the perfect sheet. The sheet bends by 0.4 Å across the cell.", "largest_moments_μB": ["Zr 0.15", "Zr 0.12", "Zr 0.12", "Zr 0.08", "Zr 0.08", "Zr 0.08", "Zr 0.08"], "Bader_charges_e": ["S -1.24"], "electrons_spread_over_the_cell": 4, "one_electron_levels_in_the_gap_eV": {"HSE06": [], "r²SCAN+rVV10 with spin–orbit coupling": []}, "nearest_atoms": ["S 0.21 0.12 0.02", "Zr -1.73 -1.00 -0.87", "Zr 2.72 -0.60 0.18", "Zr 0.84 2.65 0.18", "Zr 0.54 -4.28 -0.40", "Zr -3.44 2.61 -0.40", "S 2.56 1.47 1.65", "S -1.14 3.30 -1.25", "S 2.29 -2.64 -1.25", "S -3.02 -1.74 0.99", "S -3.19 4.43 1.31", "S 2.24 -4.98 1.31", "S -1.27 -4.91 1.16", "S -4.89 1.36 1.16", "S 4.26 -1.82 1.59", "S 0.56 4.60 1.59", "S 4.28 0.41 -1.31", "S 2.49 3.50 -1.31", "S -1.28 -3.11 -1.90", "S -3.34 0.45 -1.90"], "next_states_found": [{"higher_by_eV": {"HSE06": 0.03}, "net_spin_μB": 0, "structure": "One S lies 1.57 Å inwards and 0.39 Å sideways from a site of S, with 3 Zr at 2.42 and 2.62 (×2) Å. A site of S is empty, and around it Zr–Zr is 3.98, 4.33 and 4.60 Å, against 3.68 Å in the perfect sheet. A site of S is empty, and around it Zr–Zr is 3.98, 4.33 and 4.60 Å, against 3.68 Å in the perfect sheet. The sheet bends by 0.4 Å across the cell."}]}], "run_times": ["r²SCAN+rVV10 single point in our DFT code (36 atoms): 11 s on 4 vCPUs (AMD EPYC).", "r²SCAN+rVV10 rough relaxations of the search, up to eight in turn, in our DFT code, 13 runs (34 atoms): 45 to 824 s each on 4 vCPUs (AMD EPYC, Intel Xeon).", "relaxations with a learned potential, and not DFT (34 atoms): 6 s on one shared H100.", "relaxations with the learned potential PET-MAD, and not DFT (34 atoms): 65 s on 16 vCPUs (AMD EPYC).", "r²SCAN+rVV10 single point in our DFT code, 5 runs (106 to 108 atoms): 29 to 164 s each on 16 vCPUs (AMD EPYC, Intel Xeon).", "r²SCAN+rVV10 relaxation in our DFT code, 9 runs (106 atoms): 87 to 364 s each on 16 vCPUs (AMD EPYC, Intel Xeon).", "HSE06 single point in our DFT code (108 atoms): 15 s on one H200.", "HSE06 relaxation in our DFT code, 9 runs (106 atoms): 14 to 34 s each on one H200.", "HSE06 search for a lower electronic state in our DFT code, 3 runs (106 atoms): 30 to 33 s each on one H200.", "r²SCAN+rVV10 search for a lower electronic state in our DFT code, 3 runs (106 atoms): 267 to 1,537 s each on 16 vCPUs (Intel Xeon).", "screened hybrid single point in our DFT code (108 atoms): 24 s on one H100.", "screened hybrid single point with a search for a lower electronic state in our DFT code, 3 runs (106 atoms): 84 to 123 s each on one H200.", "rev-vdW-DF2 single point in our DFT code (108 atoms): 21 s on 16 vCPUs (AMD EPYC).", "rev-vdW-DF2 relaxation with a search for a lower electronic state in our DFT code, 3 runs (106 atoms): 110 to 228 s each on 16 vCPUs (AMD EPYC, Intel Xeon).", "r²SCAN+rVV10 spin–orbit single point in our DFT code (108 atoms): 16 s on one H200.", "r²SCAN+rVV10 spin–orbit single point with a search for a lower electronic state in our DFT code, 3 runs (106 atoms): 16 to 33 s each on one H200."]}